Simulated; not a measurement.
{"formula": "Mg3HgS4", "space_group": "Pmn2_1", "property": "Seebeck coefficient against doping and temperature", "of": {"carriers": "electrons"}, "method": {"name": "Boltzmann equation at a constant relaxation time, on r²SCAN's bands with spin–orbit coupling", "program": "The DFT code and BoltzTraP2 26.3.1", "known_error": "In our only tests with gaps over 1 eV in r²SCAN, on three oxides and TiCoSb, whose gaps reach 2.2 eV, it fell short of all 14 measured coefficients, typically by a third. Our checks add no k-points between the lines that a note describes, so a value can occasionally be off by several times what they show, above all where many bands cross near an edge, as in a supercell."}, "notes": ["Each mass is that of one parabolic band with as many electrons and the same conductivity or Seebeck coefficient.", "The values without an axis are for grains of all orientations side by side.", "While one sign of carrier conducts, the coefficient depends on how the relaxation time changes with energy, and not on its length. The second set of values has scattering in proportion to the density of states, which in doped crystals missed measurements by more, nearly always falling short, and sometimes had the wrong sign.", "The highest power factor is sought among the dopings of 10¹⁷ to 10²¹ per cm³ that give the coefficient the carriers' own sign, and leave the Fermi level within 0.5 eV of the gap.", "Doping only moves the Fermi level in the static crystal's bands, which is crude at 10²¹ per cm³. Phonon drag and polarons are left out, and whether the crystal can be so doped or so heated isn't calculated.", "The remaining notes are on the crystal's structure and ground state.", "The gap in r²SCAN is typically 20 to 30% too narrow, by our tests."], "values": {"net_doping_per_cm3": [1e+18, 1e+19, 1e+20, 1e+21], "seebeck_coefficient_microvolt_per_K": {"300 K": [-340, -158, -45, null], "600 K": [-432, -240, -87, null], "900 K": [-489, -294, -125, null]}, "seebeck_coefficient_with_scattering_by_density_of_states_microvolt_per_K": {"300 K": [-292, -116, -19, null], "600 K": [-378, -188, -42, null], "900 K": [-428, -234, -66, null]}, "seebeck_coefficient_by_axis_microvolt_per_K": {"a": {"300 K": [null, -159, -47, null], "600 K": [-435, -243, -91, null], "900 K": [-494, -300, -134, null]}, "b": {"300 K": [-339, -156, -42, null], "600 K": [-428, -236, -80, null], "900 K": [-480, -285, -112, null]}, "c": {"300 K": [-340, -158, -45, null], "600 K": [-432, -240, -87, null], "900 K": [-488, -294, -124, null]}}, "conductivity_over_relaxation_time_1e18_per_ohm_m_s": {"300 K": [0.09, 0.87, 7.3, null], "600 K": [0.083, 0.82, 7.0, null], "900 K": [0.076, 0.75, 6.5, null]}, "conductivity_over_relaxation_time_by_axis_1e18_per_ohm_m_s": {"a": {"300 K": [null, 1.0, 8.7, null], "600 K": [0.097, 0.96, 8.5, null], "900 K": [0.09, 0.89, 8.1, null]}, "b": {"300 K": [0.075, 0.73, 5.8, null], "600 K": [0.068, 0.67, 5.5, null], "900 K": [0.061, 0.6, 5.0, null]}, "c": {"300 K": [0.09, 0.88, 7.4, null], "600 K": [0.084, 0.82, 7.1, null], "900 K": [0.077, 0.76, 6.6, null]}}, "fermi_level_above_the_conduction_band_bottom_eV": {"300 K": [-0.04, 0.04, 0.23, null], "600 K": [-0.13, 0.0, 0.22, null], "900 K": [-0.25, -0.06, 0.19, null]}, "conductivity_mass_in_electron_masses": {"300 K": [0.31, 0.32, 0.39, null], "600 K": [0.34, 0.35, 0.4, null], "900 K": [0.37, 0.38, 0.43, null]}, "seebeck_mass_in_electron_masses": {"300 K": [0.3, 0.3, 0.33, null], "600 K": [0.31, 0.31, 0.33, null], "900 K": [0.32, 0.32, 0.34, null]}, "highest_power_factor_over_relaxation_time_1e10_W_per_m_K2_s": {"300 K": 2.2, "600 K": 5.9, "900 K": 10}, "doping_at_that_power_factor_per_cm3": {"300 K": 1e+19, "600 K": 4e+19, "900 K": 7e+19}, "seebeck_coefficient_at_that_power_factor_microvolt_per_K": {"300 K": -135, "600 K": -139, "900 K": -144}, "gap_of_these_bands_eV": 2.66}, "structure": {"cell": {"a": 8.114, "b": 7.025, "c": 6.585}, "sites": [["Mg", "2a", 0, 0.1684, 0], ["Mg", "4b", 0.2501, 0.6662, 0.0005], ["Hg", "2a", 0, 0.8333, 0.4975], ["S", "2a", 0, 0.1791, 0.6277], ["S", "2a", 0, 0.8351, 0.1064], ["S", "4b", 0.2413, 0.3389, 0.1282]], "relaxed_in": "r²SCAN", "starting_structure": "a calculated one from the Alexandria database"}, "ground_state": {"method": "r²SCAN", "program": "dft", "energy_above_hull_meV_per_atom": 29, "magnetic_order": "none"}, "notes_on_the_results": {"notes": ["The bands have a gap of 2.66 eV, against a gap of 2.67 eV without spin–orbit coupling.", "Within 0.3 eV of their bottom, the conduction bands have minima at Γ (one valley).", "The sums count the calculated bands' states within 1.2 eV of the band edges, with BoltzTraP2's limit on the Fermi function's argument (fd._FD_XMAX) set to 60. For the second set, our script finds the mean squared velocity at each energy in bins of 0.005 meV, on up to eight randomly shifted k-meshes.", "BoltzTraP2 interpolated the bands from 344 k-points that symmetry leaves distinct, and misses further points near the edges by about 1 meV. The crystal's lattice planes lie up to 8.1 Å apart, so each k-point near a band edge was put on a line of 12 across the zone, at right angles to those planes. As a check, the sums were repeated with lines of half as many, and with a Fourier series that is smoother from one line to the next, each time with other random shifts. That changes the given tables of Seebeck coefficients and conductivities by 5% or less, with a coefficient's size taken as at least 86 μV/K and at most 500. Any that it changes by over 5%, or doesn't give, is null, as is an axis's coefficient wherever its conductivity is. So is any mass or power factor that rests on one, or itself changes by over 10%, or whose best doping isn't settled.", "A Seebeck coefficient is also null where the Fermi level would lie over 0.5 eV beyond the gap, which wasn't calculated."]}, "run_times": {"this_property": ["r²SCAN+SOC single point with band energies, 4 runs (16 atoms, 36 k-points): from 24 s (bands at 29 k-points) to 5.2 min (bands at 244 k-points) on 16 vCPUs, summing to 7.2 min.", "BoltzTraP2, band interpolation and Boltzmann transport, 3 runs (16 atoms, 28 bands): from 20 s (225 irreducible k-points) to 29 s (344 irreducible k-points) on 4 vCPUs (AMD EPYC), summing to 70 s.", "BoltzTraP2, band interpolation and search for valleys (16 atoms, 28 bands, 106 irreducible k-points): 3 s on 4 vCPUs (Intel Xeon).", "Together these used 2.0 vCPU-hours."]}}